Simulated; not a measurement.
{"formula": "La", "space_group": "Fm-3m", "property": "surface energy and work function", "of": {"face": "(1 1 0)", "termination": "half a plane of La, with La at 1.87 Å beneath it as cut"}, "method": {"name": "r²SCAN on a slab", "program": "dft", "known_error": "In our r²SCAN tests, work functions were 0.2 eV too low on average and up to 0.7 (37 faces of 16 crystals), and five elements' mean surface energies within 21% of measurement; compounds' are untested."}, "notes": ["The surface stress is rough: in our test on one face of a metal, it went from 0.8 to 1.9 N/m with the mesh and the thickness.", "The cut leaves half of one plane on each side, and a face that ends in a whole plane can have very different values.", "The cut breaks 30.4 La–La (3.74 Å) bonds per nm², for the two new faces together.", "The slab is bare and stoichiometric. A learned potential (PET-OMat) chose its cut and starting positions, from which r²SCAN relaxed it. A reconstruction may have been missed, and no other thickness was tried.", "The remaining notes are on the crystal's structure and ground state.", "A real form can lie above another if it is made at high pressure or temperature. DFT can also misrank two forms, as r²SCAN puts rutile above anatase, and hcp Co above bcc."], "values": {"surface_energy_J_per_m2": 0.77, "work_function_eV": 2.93, "tensile_surface_stress_averaged_over_directions_N_per_m": 1.0, "outer_atoms_move_out_from_slab_middle_A": {"La": -0.42}}, "measured": ["Measured on La (A3 (hexagonal), P63/mmc): work function 3.3 eV (thermionic emission).", "Measured on La (α, hexagonal, P63/mmc): work function 3.5 eV."], "structure": {"cell": {"a": 5.286}, "sites": [["La", "4a", 0, 0, 0]], "relaxed_in": "r²SCAN", "starting_structure": "a measured one from the Crystallography Open Database", "slab": {"atoms": 16, "thickness_A": 14.9, "surface_cell": {"a": 3.74, "b": 10.57, "gamma": 90.0}}}, "ground_state": {"method": "r²SCAN", "program": "dft", "energy_above_hull_meV_per_atom": 12, "magnetic_order": "none"}, "notes_on_the_results": {"notes": ["Another cut of this face gives 0.81 J/m².", "The remaining notes are on the crystal's structure and ground state.", "Another structure of this formula, a measured one (COD 9008525) in space group P6_3/mmc, lies 11 meV per atom below the crystal."]}, "run_times": {"this_property": ["The learned potential PET-OMat, first guess at the structure, which DFT may not use (1 atom): 7 s on 4 vCPUs (Intel Xeon).", "The learned potential PET-OMat, screening and relaxations of candidate slabs, 3 runs (at most 112 atoms): from 14 s (1 face) to 30 s (7 faces) on 16 vCPUs (AMD EPYC), summing to 61 s.", "r²SCAN relaxation in a fixed cell, 2 runs (100 k-points, cell with vacuum): 12 s (5 atoms, 3 steps) and 26 s (6 atoms, 5 steps) on 4 vCPUs (AMD EPYC).", "r²SCAN relaxation in a fixed cell, 2 runs (16 atoms, 40 k-points, cell with vacuum): 53 s (6 steps) and 2.1 min (7 steps) on 16 vCPUs (AMD EPYC).", "r²SCAN single point, 4 runs: from 11 s (5 atoms, 225 k-points, cell with vacuum) to 25 s (6 atoms, 225 k-points, cell with vacuum) on 4 vCPUs (AMD EPYC), summing to 66 s.", "r²SCAN single point, 3 runs: from 20 s (2 atoms, 3,150 k-points) to 98 s (16 atoms, 90 k-points, cell with vacuum) on 16 vCPUs (AMD EPYC), summing to 2.6 min.", "Together these used 1.9 vCPU-hours.", "These runs were for 4 cuts of its faces together."]}}